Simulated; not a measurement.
{"material": "ZrO2 with Al on 6.25% of the cation sites, Ge on 3.12% of the cation sites and compensating vacancies on 1.56% of the O sites, stress-free", "wanted": "its permittivity, stiffness and piezoelectric constants", "series": ["Fluorite oxides with 2 Al on cation sites, 1 Ge on cation sites and 1 anion vacancy, in a cell of 32 formula units, stress-free: the host changes", "ZrO2 with 2 Al on cation sites, 1 X on cation sites and 1 anion vacancy, in a cell of 32 formula units, stress-free: the element X changes", "ZrO2 with 2 X on cation sites, 1 Ge on cation sites and 1 anion vacancy, in a cell of 32 formula units, stress-free: the element X changes", "ZrO2 with 2n Al on cation sites, n Ge on cation sites and n anion vacancies, in a cell of 32 formula units, stress-free: the number n changes"], "method": "Plane-wave PAW DFT in our DFT code, at 0 K, in a neutral periodic cell of 32 formula units, Zr29Al2GeO63, with a smooth cutoff centred at 570 eV (510 in HSE06). Structures were searched with the learned potential PET-MAD, and relaxed on the forces of r²SCAN+rVV10. The cations are in one fixed quasi-random arrangement. Vacancies and guest anions are on the lowest sites that a search of each stress-free phase found. The search for the tetragonal phase leans against forms in which Hf and Zr lose their eighth bond, so such a form can lie lower. The cell's edges are relaxed and its angles held, but for the monoclinic one. Values in r²SCAN, PBEsol, LDA and HSE06 are each relaxed again in that functional, on its own lattice. Gaps are between the last filled and the first empty level on four k-points that include Γ, after a search for lower electronic states. Optical permittivities and Born charges are by perturbation theory, on k-points that our DFT code refines. The ions' harmonic response, the stiffness and the Berry phases are by finite differences on the k-point (¼, ¼, ¼), and in HSE06 on those four points.", "definitions": "Permittivities are relative and at fixed strain, stiffnesses are at fixed field, and piezoelectric constants are the proper ones. All are those of one domain, with no part from moving walls, hopping defects or a change of phase. Axes 1, 2 and 3 are x, y and z, which lie along or near each cell's a, b and c. In the polar phase a is the long axis, and c points along the polarisation as counted from the fluorite structure. The tetragonal phase has a cell like the fluorite's, and its fourfold axis is that of its largest shift, which is usually a. d33f is along c, with the plane across it clamped. A mean is a third of the trace. The effective polar frequency is that at which one vibration with all the Born charges' strength would give the ions' part of the permittivity. The shifts are means along axis 3, for a field or a strain along it, and linearity is tested only there. Coordinations are Hoppe's effective ones.", "known_errors": ["Mean errors of r²SCAN+rVV10 against measurements at room temperature, with marks that were set beforehand: monoclinic and polar fluorites' static permittivity, 17% on 4 values (mark 25%); bulk yttria-stabilised zirconia's static permittivity, 21% on 4 values (mark 20%) and 44% on 1 change with doping, which misses; doped tetragonal and cubic films' static permittivity, 41% on 6 values (mark 25%), which misses; yttria-stabilised zirconia's optical permittivity, 9% on 1 value (mark 10%).", "For HfO2 and its alloys alone, the sizes were off by these amounts: static permittivity −31 to +145% (8 values).", "For ZrO2 and its alloys alone, the sizes were off by these amounts: static permittivity −11 to +27% (6 values); optical permittivity +9% (1 value).", "Laboratories differ by up to about half on these permittivities. Stiffnesses, piezoelectric constants, strained films and uncompensated vacancies weren't checked against measurements.", "Against denser k-meshes, in one or two doped cells, the semilocal permittivities, stiffnesses and e33 moved by 0.2% at most, and the shears' e by under 2%, but the one k-point splits tetragonal HfO2's two equal principal values by up to 6%.", "In 16 polar cells VASP, along our DFT code's patterns of shifts, differed on average by 2.9% in the ions' part of ε33, 3.7% in e33 and 0.6% in C33.", "In 3 doped hafnias, the standard deviation between two or three quasi-random arrangements was 0 to 2% in the monoclinic phase's mean static permittivity, 1 to 5% in the polar one's, 18 to 39% in the tetragonal one's and 7 to 43% in e33.", "In 5 doped zirconias, the standard deviation between two or three quasi-random arrangements was 0 to 1% in the monoclinic phase's mean static permittivity, 1 to 10% in the polar one's, 2 to 7% in the tetragonal one's and 3 to 32% in e33."], "doubts": ["Some of these results are doubtful; see the notes after them."], "phases": {"polar orthorhombic (Pca2₁)": {"mean_static_permittivity": {"r²SCAN+rVV10": 31.0, "r²SCAN": 31.0, "PBEsol": 33.4, "LDA": 32.1, "HSE06": 29.6}, "static_permittivity_11_22_33": {"r²SCAN+rVV10": [20.1, 29.3, 43.5], "r²SCAN": [20.4, 30.8, 41.7], "PBEsol": [21.5, 30.9, 47.7], "LDA": [20.6, 28.7, 47.0], "HSE06": [20.0, 29.6, 39.2]}, "mean_optical_permittivity": {"r²SCAN+rVV10": 4.91, "r²SCAN": 4.88, "PBEsol": 5.35, "LDA": 5.34, "HSE06": 4.55}, "e33_C_per_m2": {"r²SCAN+rVV10": -1.47, "r²SCAN": -1.22, "PBEsol": -1.61, "LDA": -1.65, "HSE06": -1.22}, "e31_C_per_m2": {"r²SCAN+rVV10": -1.25, "r²SCAN": -1.3, "PBEsol": -1.44, "LDA": -0.76, "HSE06": -1.48}, "e32_C_per_m2": {"r²SCAN+rVV10": -2.04, "r²SCAN": -1.81, "PBEsol": -2.15, "LDA": -2.05, "HSE06": -1.7}, "e15_C_per_m2": {"r²SCAN+rVV10": -0.17, "r²SCAN": -0.19, "PBEsol": -0.25, "LDA": -0.17, "HSE06": -0.22}, "e24_C_per_m2": {"r²SCAN+rVV10": 1.05, "r²SCAN": 1.05, "PBEsol": 1.09, "LDA": 1.12, "HSE06": 0.94}, "d33_pm_per_V": {"r²SCAN+rVV10": -1.8, "r²SCAN": -1.1, "PBEsol": -2.8, "LDA": -3.0, "HSE06": -1.1}, "d31_pm_per_V": {"r²SCAN+rVV10": -2.0, "r²SCAN": -2.5, "PBEsol": -4.9, "LDA": -0.1, "HSE06": -3.7}, "d32_pm_per_V": {"r²SCAN+rVV10": -4.9, "r²SCAN": -3.8, "PBEsol": -5.7, "LDA": -6.4, "HSE06": -3.1}, "d15_pm_per_V": {"r²SCAN+rVV10": -3.9, "r²SCAN": -4.4, "PBEsol": -8.7, "LDA": -4.5, "HSE06": -5.9}, "d24_pm_per_V": {"r²SCAN+rVV10": 15.4, "r²SCAN": 15.4, "PBEsol": 17.2, "LDA": 16.6, "HSE06": 13.1}, "d33f_pm_per_V": {"r²SCAN+rVV10": -4.05, "r²SCAN": -3.08, "PBEsol": -5.99, "LDA": -5.33, "HSE06": -2.99}, "C11_C22_C33_GPa": {"r²SCAN+rVV10": [299, 385, 396], "r²SCAN": [277, 382, 391], "PBEsol": [290, 369, 380], "LDA": [331, 392, 403], "HSE06": [267, 392, 398]}, "C23_C13_C12_GPa": {"r²SCAN+rVV10": [137, 97, 123], "r²SCAN": [136, 88, 116], "PBEsol": [132, 96, 120], "LDA": [142, 117, 139], "HSE06": [137, 80, 112]}, "C44_C55_C66_GPa": {"r²SCAN+rVV10": [69, 41, 79], "r²SCAN": [69, 39, 74], "PBEsol": [63, 29, 78], "LDA": [68, 39, 87], "HSE06": [72, 36, 74]}, "Hill_bulk_and_shear_moduli_GPa": {"r²SCAN+rVV10": [196, 79], "r²SCAN": [189, 77], "PBEsol": [188, 70], "LDA": [211, 79], "HSE06": [185, 76]}, "gap_eV": {"r²SCAN+rVV10": 4.08, "r²SCAN": 4.09, "PBEsol": 3.63, "LDA": 3.63, "HSE06": 5.25}, "lattice_constants_A": {"r²SCAN+rVV10": [5.263, 5.024, 5.065], "r²SCAN": [5.285, 5.034, 5.077], "PBEsol": [5.246, 5.016, 5.055], "LDA": [5.191, 4.982, 5.017], "HSE06": [5.271, 5.018, 5.063]}, "what_explains_them_in_r²SCAN+rVV10": {"volume_per_cation_site_A3": 33.48, "density_g_per_cm3": 5.858, "by_element": {"Al": {"coordination": 4.9, "bond_A": 1.891, "bader_charge_e": 2.59, "mean_born_charge_e": 3.35, "shift_against_O_pm_per_MV_per_cm": 1.43, "shift_against_O_pm_per_percent_of_strain": -1.4}, "Zr": {"coordination": 6.4, "bond_A": 2.133, "bader_charge_e": 2.69, "mean_born_charge_e": 5.32, "shift_against_O_pm_per_MV_per_cm": 1.78, "shift_against_O_pm_per_percent_of_strain": -1.03}, "Ge": {"coordination": 5.7, "bond_A": 1.896, "bader_charge_e": 2.56, "mean_born_charge_e": 4.44, "shift_against_O_pm_per_MV_per_cm": 1.36, "shift_against_O_pm_per_percent_of_strain": -0.41}, "O": {"coordination": 3.1, "bond_A": 2.103, "bader_charge_e": -1.36, "mean_born_charge_e": -2.63}}, "largest_shear_stress_that_the_held_shape_leaves_GPa": 0.9, "anions'_mean_polar_shift_A": 0.193, "vacancies'_and_guest_anions'_sites": [{"what": "anion vacancy", "bonded_sites": ["Al", "Zr", "Zr"], "nearest_dopant_A": 2.1}], "effective_polar_frequency_per_cm": 264, "ions'_part_of_the_permittivity_33": {"linear": 38.5, "between fields of ±1 MV/cm": 39.6}, "with_the_ions_clamped": {"e33_C_per_m2": 0.5, "C33_GPa": 443}, "ions'_part_of_e33_C_per_m2": {"linear": -1.97, "between strains of ±0.5%": -1.98}}}, "tetragonal (P4₂/nmc)": {"mean_static_permittivity": {"r²SCAN+rVV10": 34.0, "r²SCAN": 34.4, "PBEsol": 40.1, "LDA": 34.6, "HSE06": 33.7}, "static_permittivity's_principal_values": {"r²SCAN+rVV10": [20.6, 35.2, 46.3], "r²SCAN": [20.7, 37.5, 45.1], "PBEsol": [22.3, 40.2, 57.7], "LDA": [24.7, 36.1, 42.9], "HSE06": [20.3, 37.6, 43.4]}, "mean_optical_permittivity": {"r²SCAN+rVV10": 4.92, "r²SCAN": 4.89, "PBEsol": 5.37, "LDA": 5.38, "HSE06": 4.57}, "Hill_bulk_and_shear_moduli_GPa": {"r²SCAN+rVV10": [165, 46]}, "gap_eV": {"r²SCAN+rVV10": 4.35, "r²SCAN": 4.37, "PBEsol": 3.84, "LDA": 3.92, "HSE06": 5.57}, "lattice_constants_A": {"r²SCAN+rVV10": [5.184, 5.072, 5.075], "r²SCAN": [5.209, 5.084, 5.084], "PBEsol": [5.163, 5.062, 5.068], "LDA": [5.082, 5.019, 5.044], "HSE06": [5.191, 5.068, 5.068]}, "share_of_Hf_and_Zr_with_eight_bonds_of_those_that_vacancies_allow": {"r²SCAN+rVV10": 0.63, "r²SCAN": 0.59, "PBEsol": 0.63, "LDA": 0.87, "HSE06": 0.59}, "what_explains_them_in_r²SCAN+rVV10": {"volume_per_cation_site_A3": 33.36, "density_g_per_cm3": 5.88, "by_element": {"Al": {"coordination": 4.4, "bond_A": 1.829, "bader_charge_e": 2.58, "mean_born_charge_e": 3.12, "shift_against_O_pm_per_MV_per_cm": 1.06}, "Zr": {"coordination": 6.5, "bond_A": 2.143, "bader_charge_e": 2.69, "mean_born_charge_e": 5.36, "shift_against_O_pm_per_MV_per_cm": 1.46}, "Ge": {"coordination": 4.0, "bond_A": 1.78, "bader_charge_e": 2.5, "mean_born_charge_e": 3.96, "shift_against_O_pm_per_MV_per_cm": 0.86}, "O": {"coordination": 3.1, "bond_A": 2.095, "bader_charge_e": -1.36, "mean_born_charge_e": -2.63}}, "largest_shear_stress_that_the_held_shape_leaves_GPa": 1.4, "anions'_mean_tetragonal_shift_along_a_b_c_A": [0.29, 0.02, 0.11], "vacancies'_and_guest_anions'_sites": [{"what": "anion vacancy", "bonded_sites": ["Al", "Ge", "Zr", "Zr"], "nearest_dopant_A": 2.1}], "effective_polar_frequency_per_cm": 250, "ions'_part_of_the_permittivity_33": {"linear": 34.4, "between fields of ±1 MV/cm": 34.5}}}, "monoclinic (P2₁/c)": {"mean_static_permittivity": {"r²SCAN+rVV10": 19.4, "r²SCAN": 19.9, "PBEsol": 20.2, "LDA": 19.0, "HSE06": 19.2}, "static_permittivity's_principal_values": {"r²SCAN+rVV10": [16.8, 19.7, 21.7], "r²SCAN": [17.3, 20.3, 22.2], "PBEsol": [17.6, 20.6, 22.3], "LDA": [16.6, 19.4, 21.1], "HSE06": [16.9, 19.6, 21.2]}, "mean_optical_permittivity": {"r²SCAN+rVV10": 4.74, "r²SCAN": 4.71, "PBEsol": 5.15, "LDA": 5.14, "HSE06": 4.4}, "Hill_bulk_and_shear_moduli_GPa": {"r²SCAN+rVV10": [205, 84]}, "gap_eV": {"r²SCAN+rVV10": 3.95, "r²SCAN": 4.0, "PBEsol": 3.49, "LDA": 3.45, "HSE06": 5.19}, "lattice_constants_A": {"r²SCAN+rVV10": [5.331, 5.106, 5.148], "r²SCAN": [5.345, 5.12, 5.159], "PBEsol": [5.311, 5.098, 5.152], "LDA": [5.262, 5.057, 5.118], "HSE06": [5.329, 5.112, 5.143]}, "what_explains_them_in_r²SCAN+rVV10": {"angles_deg": [90.0, 90.0, 98.8], "volume_per_cation_site_A3": 34.62, "density_g_per_cm3": 5.666, "by_element": {"Al": {"coordination": 5.1, "bond_A": 1.91, "bader_charge_e": 2.59, "mean_born_charge_e": 3.41, "shift_against_O_pm_per_MV_per_cm": 0.67}, "Zr": {"coordination": 6.5, "bond_A": 2.129, "bader_charge_e": 2.68, "mean_born_charge_e": 5.23, "shift_against_O_pm_per_MV_per_cm": 0.57}, "Ge": {"coordination": 5.4, "bond_A": 1.903, "bader_charge_e": 2.54, "mean_born_charge_e": 4.48, "shift_against_O_pm_per_MV_per_cm": 0.72}, "O": {"coordination": 3.2, "bond_A": 2.104, "bader_charge_e": -1.36, "mean_born_charge_e": -2.59}}, "largest_shear_stress_that_the_held_shape_leaves_GPa": 0.7, "vacancies'_and_guest_anions'_sites": [{"what": "anion vacancy", "bonded_sites": ["Al", "Zr", "Zr"], "nearest_dopant_A": 2.1}], "effective_polar_frequency_per_cm": 346, "ions'_part_of_the_permittivity_33": {"linear": 15.0, "between fields of ±1 MV/cm": 15.0}}}}, "changes": {"from": "ZrO2, stress-free", "the polar phase's mean static permittivity": {"r²SCAN+rVV10": 6.0, "r²SCAN": 5.2, "PBEsol": 7.0, "LDA": 7.6, "HSE06": 4.8, "methods_agree_on_the_sign": "yes"}, "the polar phase's e33, in C/m²": {"r²SCAN+rVV10": 0.19, "r²SCAN": 0.26, "PBEsol": -0.05, "LDA": 0.13, "HSE06": 0.19, "methods_agree_on_the_sign": "no"}, "the polar phase's d33 with its plane clamped, in pm/V": {"r²SCAN+rVV10": 0.38, "r²SCAN": 0.82, "PBEsol": -1.7, "LDA": -0.57, "HSE06": 0.57, "methods_agree_on_the_sign": "no"}, "the tetragonal phase's mean static permittivity": {"r²SCAN+rVV10": -14.7, "r²SCAN": -22.4, "PBEsol": -11.4, "LDA": -5.6, "HSE06": -18.6, "methods_agree_on_the_sign": "yes"}, "the monoclinic phase's mean static permittivity": {"r²SCAN+rVV10": -0.4, "r²SCAN": -0.2, "PBEsol": -0.4, "LDA": -0.5, "HSE06": 0.0, "methods_agree_on_the_sign": "too close to tell"}}, "r²SCAN+rVV10_structure_of_the_polar_phase": {"cell_A": [[10.526, 0.0, 0.0], [0.0, 10.048, 0.0], [0.0, 0.0, 10.131]], "fractional_positions": {"Al": "0.0032 0.9997 0.9974; 0.4672 0.5049 0.4868", "Zr": "0.9847 0.9929 0.4999; 0.0132 0.7627 0.7558; 0.0109 0.7701 0.2404; 0.9806 0.4875 0.9989; 0.9951 0.4975 0.4971; 0.0035 0.2415 0.7516; 0.0170 0.2527 0.2526; 0.7613 0.9846 0.7591; 0.7520 0.9943 0.2540; 0.7316 0.7374 0.9847; 0.7337 0.7504 0.4978; 0.7648 0.4920 0.2605; 0.7266 0.2638 0.9963; 0.7420 0.2686 0.5196; 0.5008 0.9945 0.9933; 0.4886 0.9951 0.5042; 0.5104 0.7368 0.7340; 0.5148 0.7545 0.2470; 0.4749 0.4868 0.0075; 0.5086 0.2618 0.7478; 0.5218 0.2668 0.2719; 0.2655 0.9910 0.7561; 0.2715 0.9957 0.2456; 0.2378 0.7576 0.9991; 0.2339 0.7615 0.4985; 0.2629 0.4945 0.7443; 0.2616 0.4925 0.2542; 0.2298 0.2529 0.0012; 0.2427 0.2582 0.5015", "Ge": "0.7871 0.4987 0.7383", "O": "0.8574 0.8465 0.8695; 0.8866 0.8605 0.6214; 0.8576 0.8580 0.3689; 0.9043 0.9168 0.1202; 0.9264 0.5912 0.8202; 0.8185 0.5906 0.5805; 0.9300 0.5997 0.3268; 0.8192 0.5897 0.0835; 0.8400 0.3736 0.8686; 0.9021 0.3718 0.6296; 0.8657 0.3601 0.3797; 0.8815 0.3372 0.1201; 0.9134 0.1030 0.8791; 0.8378 0.1139 0.6175; 0.9195 0.0993 0.3329; 0.6066 0.8662 0.8668; 0.6392 0.8861 0.6205; 0.6115 0.8957 0.3693; 0.6540 0.8762 0.1174; 0.6810 0.6231 0.8156; 0.5651 0.6428 0.5615; 0.6815 0.6586 0.3212; 0.5663 0.6485 0.0726; 0.5878 0.3613 0.9033; 0.6671 0.3829 0.6695; 0.6076 0.4021 0.4065; 0.6339 0.3896 0.1416; 0.6631 0.1260 0.8586; 0.5818 0.1528 0.5907; 0.6808 0.1595 0.3517; 0.6138 0.1285 0.1134; 0.3604 0.8572 0.8738; 0.3872 0.8596 0.6231; 0.3636 0.8605 0.3724; 0.4017 0.8628 0.1203; 0.4252 0.5907 0.8326; 0.3236 0.5990 0.5721; 0.4299 0.5930 0.3261; 0.3123 0.5917 0.0804; 0.3470 0.3571 0.8718; 0.4058 0.3765 0.6202; 0.3656 0.3663 0.3809; 0.3841 0.3500 0.1310; 0.4263 0.0961 0.8318; 0.3296 0.1025 0.5884; 0.4299 0.1021 0.3375; 0.3346 0.0964 0.0749; 0.1044 0.9000 0.8875; 0.1364 0.8945 0.6293; 0.1096 0.8960 0.3761; 0.1542 0.8796 0.1332; 0.1773 0.6588 0.8244; 0.0707 0.6593 0.5799; 0.1745 0.6576 0.3264; 0.0585 0.6603 0.0675; 0.0968 0.3827 0.8723; 0.1456 0.3893 0.6214; 0.1158 0.3910 0.3730; 0.1310 0.3904 0.1230; 0.1712 0.1512 0.8281; 0.0744 0.1537 0.5776; 0.1822 0.1559 0.3295; 0.0743 0.1377 0.0855"}}, "notes_on_the_results": {"doubts": ["In every method the polar cell lies 25 to 31% of the way from the pure phase to the tetragonal phase, so its piezoelectric constants can be far from an undistorted one's.", "In r²SCAN+rVV10, r²SCAN, PBEsol and HSE06 the tetragonal cell has distorted with the cell's own period, and only 59 to 63% of the Hf and Zr that could have eight bonds keep them. That can halve its permittivity. The other methods are in a less distorted form."]}, "run_times": ["one phase's search with PET-MAD, and its r²SCAN+rVV10 relaxations in our DFT code, 6 runs (95 atoms): 919 to 1,918 s each on 8 vCPUs (AMD EPYC, Intel Xeon).", "r²SCAN+rVV10 relaxations and responses to fields and strains, for 3 phases, in our DFT code (95 atoms): 6,763 s on 16 vCPUs (Intel Xeon).", "the phases relaxed again in r²SCAN, in our DFT code, with steps from PET-MAD (95 atoms): 300 s on 8 vCPUs (Intel Xeon).", "r²SCAN relaxations and responses to fields and strains, for 3 phases, in our DFT code (95 atoms): 1,259 s on 16 vCPUs (AMD EPYC).", "the phases relaxed again in PBEsol, in our DFT code, with steps from PET-MAD (95 atoms): 288 s on 8 vCPUs (Intel Xeon).", "PBEsol relaxations and responses to fields and strains, for 3 phases, in our DFT code (95 atoms): 1,993 s on 16 vCPUs (AMD EPYC 9755).", "the phases relaxed again in LDA, in our DFT code, with steps from PET-MAD (95 atoms): 298 s on 8 vCPUs (Intel Xeon).", "LDA relaxations and responses to fields and strains, for 3 phases, in our DFT code (95 atoms): 2,049 s on 16 vCPUs (Intel Xeon).", "HSE06 relaxations and responses to fields and strains, for 3 phases, in our DFT code (95 atoms): 18,379 s on 16 vCPUs (Intel Xeon 6975P-C)."]}